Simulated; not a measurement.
{"formula": "AlPO4", "space_group": "P6_222", "property": "relaxed structure and formation energy", "method": {"name": "r²SCAN", "program": "dft", "known_error": "On oxides and halides in our tests, it missed measured formation enthalpies by 0.07 eV per atom and volumes by 1% on average. Its competing phases and elements may have used one too. Put on one zero, their energies agreed within 0.13 meV per atom in nine of ten, but about one magnetic run in fifty ended in another state."}, "notes": ["A learned potential took the relaxation's first steps, and DFT finished it. No distortion of lower symmetry was looked for, except any that an order of spins or orbitals brings, so the crystal may be unstable against one.", "The hull is built from a list of measured and predicted phases of these elements, in the same method. Most of those were relaxed by a learned potential and then loosely by DFT, which in a few left the potential's cell as it was.", "The formation energy is relative to fcc Al, black P (measured enthalpies usually start from red P or else from white P, which lies higher) and O₂ molecules.", "A real form can lie above another if it is made at high pressure or temperature. DFT can also misrank two forms, as r²SCAN puts rutile above anatase, and hcp Co above bcc.", "The gap in r²SCAN is typically 20 to 30% too narrow, by our tests."], "caution": "Some of these results are doubtful; see the notes after them.", "structure": {"cell": {"a": 5.122, "c": 11.27}, "sites": [["Al", "3c", 0.5, 0, 0], ["P", "3d", 0.5, 0, 0.5], ["O", "12k", 0.1939, 0.4203, 0.2441]], "relaxed_in": "r²SCAN", "before_relaxation": {"source": "a measured one from the Crystallography Open Database", "space_group": "P6_222", "cell": {"a": 5.04, "c": 11.063}, "sites": [["Al", "3c", 0.5, 0, 0], ["P", "3d", 0.5, 0, 0.5], ["O", "12k", 0.1916, 0.4201, 0.2442]]}}, "values": {"formation_energy_eV_per_atom": -2.847, "energy_above_hull_meV_per_atom": 14, "cohesive_energy_eV_per_atom": 5.9, "band_gap_eV": 6.23, "gap_is_direct": false, "least_direct_gap_eV": 6.24, "density_g_per_cm3": 2.37, "volume_Å3_per_atom": 14.23, "magnetic_order": "none", "dimensions_of_bonding": 3, "is_polar": false, "nearest_neighbours_Å": {"P–O": 1.52, "Al–O": 1.73}, "neighbours": {"Al": "4 O at 1.73 Å [AlO₄ tetrahedron]", "P": "4 O at 1.52 Å", "O": "1 P at 1.52 Å and 1 Al at 1.73 Å (P–O–Al 155°)"}, "lowest_mixture_of_other_formulas": [{"formula": "AlP3O9", "space_group": "P2_1/c", "share_of_atoms": 0.542, "formation_energy_eV_per_atom": -2.554, "structure_is_from": "the Materials Project"}, {"formula": "Al3O3(PO4)", "space_group": "R3m", "share_of_atoms": 0.458, "formation_energy_eV_per_atom": -3.046, "structure_is_by_analogy": true}], "energy_above_that_mixture_meV_per_atom": -67}, "measured": ["Measured at 862 K: a = 5.040 Å and c = 11.063 Å (Muraoka and Kihara, Physics and Chemistry of Minerals, 1997; COD 9006414). That crystal was hot, and may have another form when cold. The relaxed one has no thermal expansion. The relaxed volume is 5.2% larger. In the measured cell, the relaxed fractional coordinates put every atom within 0.02 Å of its measured place.", "Measured on AlPO4 (P3121): density 2.57 g/cm³ (printed as specific gravity).", "Measured on AlPO4 (phase not stated): density 2.56 g/cm³ (specific gravity).", "Measured on AlPO4 (rhombohedral): density 2.56 g/cm³ (298 K).", "Measured on AlPO4 (berlinite, P3121): formation enthalpy -1733.4 kJ/mol (298.15 K).", "Measured on AlPO4 (phase not stated): formation enthalpy -1733.8 kJ/mol (single crystal, 298 K).", "Measured on AlPO4 (phase not stated): optical gap 8.1 eV.", "Measured on AlPO4 (P3221): volume 12.88 Å³/atom (298 K, diffraction).", "Measured on AlPO4 (P3121): volume 12.89 Å³/atom (diffraction)."], "notes_on_the_results": {"notes": ["Its volume ends 5% larger than in the measured structure from which it began, which is beyond the usual error.", "Through its 4 O, Al shares corners with 4 P. Through its 4 O, P shares corners with 4 Al.", "The crystal lies 14 meV per atom above another structure of this formula, a measured one (COD 9010367) in space group P3_121. That structure has a formation energy of −2.860 eV per atom and 12.9 Å³ per atom, and is listed with 18 atoms in its primitive cell. On its own mesh of k-points, that structure's gap is 6.5 eV in r²SCAN.", "No moments survive from a start with parallel spins.", "The band gap is indirect, from M to Γ. The least direct gap lies at Γ."]}, "run_times": {"relaxation_and_ground_state": ["The learned potential PET-MAD, first guess at the structure, which DFT may not use (18 atoms): 12 s on 4 vCPUs (Intel Xeon).", "r²SCAN single point, 2 runs (18 atoms): 15 s (256 k-points) and 19 s (50 k-points, spin-polarised) on 4 vCPUs.", "r²SCAN relaxation (18 atoms, 50 k-points, 5 steps): 10 s on 4 vCPUs (Intel Xeon 6975P-C).", "r²SCAN single point with band energies, 2 runs (18 atoms, 50 k-points): 8 s (bands at 14 k-points) and 19 s (bands at 36 k-points) on 4 vCPUs (Intel Xeon 6975P-C).", "Together these used 5.5 vCPU-minutes."]}}